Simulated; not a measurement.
{"formula": "Au5Ge2Sb2", "space_group": "C2/m", "property": "electric field gradients and quadrupole couplings", "method": {"name": "r²SCAN", "program": "dft", "known_error": "These runs use's own PAW data, which differ from the ground state's."}, "notes": ["The gradients are for atoms at rest. Vzz is the tensor's principal value of largest size. A coupling is the size of eQVzz/h, for the isotope's tabulated quadrupole moment Q (Stone, IAEA, INDC(NDS)-0833, 2021). A site's number counts its element's sites in the structure's order.", "Spin–orbit coupling is left out, which can move the gradients at and beside Au and Sb. In our tests it moved some heavy elements' by next to nothing, and Bi's in Bi₂Se₃ by over half."], "caution": "Some of these results are doubtful; see the notes after them.", "structure": {"cell": {"a": 12.719, "b": 4.612, "c": 7.132, "beta": 105.06}, "sites": [["Au", "2a", 0, 0, 0], ["Au", "4i", 0.1812, 0, 0.4979], ["Au", "4i", 0.3863, 0, 0.0584], ["Ge", "4i", 0.1852, 0, 0.8618], ["Sb", "4i", 0.4259, 0, 0.6245]], "relaxed_in": "r²SCAN", "starting_structure": "a calculated one from the Alexandria database"}, "values": {"sites": {"Au1": {"Vzz_1e21_V_per_m2": 22.0, "asymmetry": 0.11, "Vzz_axis": "at 84° to its shortest bond (to Ge)", "isotope": "197Au", "quadrupole_coupling_size_MHz": 290, "highest_NQR_line_MHz": 145}, "Au2": {"Vzz_1e21_V_per_m2": -16.8, "asymmetry": 0.45, "Vzz_axis": "along b", "isotope": "197Au", "quadrupole_coupling_size_MHz": 222, "highest_NQR_line_MHz": 115}, "Au3": {"Vzz_1e21_V_per_m2": 19.5, "asymmetry": 0.25, "Vzz_axis": "at 78° to its shortest bond (to Ge)", "isotope": "197Au", "quadrupole_coupling_size_MHz": 258, "highest_NQR_line_MHz": 130}, "Ge": {"Vzz_1e21_V_per_m2": 3.85, "asymmetry": 0.89, "isotope": "73Ge", "quadrupole_coupling_size_MHz": 18.2, "highest_NQR_line_MHz": 2.83}, "Sb": {"Vzz_1e21_V_per_m2": 9.32, "asymmetry": 0.46, "isotope": "121Sb", "quadrupole_coupling_size_MHz": 122, "highest_NQR_line_MHz": 35.3}}}, "ground_state": {"method": "r²SCAN", "program": "dft", "energy_above_hull_meV_per_atom": 101, "magnetic_order": "none"}, "notes_on_the_results": {"notes": ["By Löwdin's projections in the DFT code, Au1's d orbitals hold 9.72 electrons, and dxy + dx²−y² − (dxz + dyz)/2 − dz² is −0.10, with z along the axis of Vzz; Au2's d orbitals hold 9.66 electrons, and dxy + dx²−y² − (dxz + dyz)/2 − dz² is +0.05, with z along the axis of Vzz; Au3's d orbitals hold 9.59 electrons, and dxy + dx²−y² − (dxz + dyz)/2 − dz² is −0.11, with z along the axis of Vzz. These counts move charge from anions to cations, so they compare only between sites with like neighbours, and to about 0.03 electron. A positive imbalance makes Vzz more positive, but uneven p orbitals, which aren't counted, often outweigh it.", "The gradient at Au1, Au2 and Au3 is less sure than the known error says. Those of linear gold(I) were 11 to 38% too small, and those of square-planar gold(III) up to 1.9 mm/s off, most of all where the measured one is near zero.", "At Ge and Sb, a coarser mesh of k-points may change the gradient by up to a quarter, or by 0.04 × 10²¹ V/m² where it is small.", "Where the asymmetry is near 1, Vzz's sign and axis say little."]}, "run_times": {"this_property": ["r²SCAN single point with electric field gradients (9 atoms, 2,160 k-points): 56 s on 16 vCPUs (Intel Xeon).", "r²SCAN single point with electric field gradients on a coarser k-mesh as a check (9 atoms, 972 k-points): 2.4 min on 4 vCPUs (Intel Xeon).", "r²SCAN single point (9 atoms, 512 k-points): 17 s on 16 vCPUs (AMD EPYC).", "Together these used 29 vCPU-minutes."]}}